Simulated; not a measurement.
{"formula": "Fe2B2O5", "space_group": "P-1", "property": "the paramagnet's gap, local moments and mass enhancement, from its d electrons' repulsion", "method": {"name": "DFT+DMFT, starting from the crystal as relaxed in r²SCAN+U (U = 2.5 eV on Fe)", "program": "w2dynamics 1.1.5; Quantum ESPRESSO 7.5; TRIQS 4.0.2", "settings": {"double_counting": "following", "bands": "pbesol", "kelvin": 600, "anion_u": true}, "run_in": "PBEsol+DMFT at 600 K", "by_quantity": ["band gap: PBEsol+DMFT at 600 K, paramagnetic"], "in_general": "Dynamical mean-field theory solves open d shells' density–density repulsion by quantum Monte Carlo, without magnetic order, spin–orbit coupling or correlations between atoms. It starts from DFT, with a fixed U lowering anions' p levels. U is from linear response (±0.5 eV), and J 70% of the atom's. Gaps are mostly within 1 eV of measurement (Fe₂O₃'s is nearly doubled), γ within about threefold. Some Mott insulators stay metallic. This calculation starts from PBEsol's bands. In our tests its gaps on r²SCAN's and PBEsol's bands differed by up to about 0.8 eV, either way. On r²SCAN's its γ was lower in 9 of 10 metals, typically by 15%, and so further below measurement in 8. On r²SCAN's bands over a third of the high-spin oxides of Mn, Fe and Co didn't settle, and so got no values. On PBEsol's, the fluoride MnF₂'s gap is 2 to 4 eV too narrow. Quantum ESPRESSO gives the bands and U. TRIQS gives the orbitals and lattice sums, and w2dynamics the Monte Carlo, which TRIQS repeats. Our own scripts run the loop, fit the self-energy, and derive gaps, masses and γ.", "caveats": ["A broad band may give none, though it holds many states. The gap is found from a self-energy that is continued from imaginary frequencies, so gaps that differ by under about 0.4 eV may differ only by noise.", "Hund's coupling, the double counting and the use of a U on anions were chosen here to suit measured gaps, masses and heat capacities, perhaps including this crystal's."]}, "caution": "Some of these results are doubtful; see the notes after them.", "structure": {"cell": {"a": 3.265, "b": 6.134, "c": 9.395, "alpha": 104.11, "beta": 90.67, "gamma": 91.83}, "sites": [["Fe", "2i", 0.2373, 0.3636, 0.101], ["Fe", "2i", 0.2652, 0.7908, 0.6373], ["B", "2i", 0.3038, 0.3204, 0.6454], ["B", "2i", 0.3349, 0.8748, 0.1692], ["O", "2i", 0.2139, 0.0866, 0.1792], ["O", "2i", 0.2355, 0.2728, 0.4994], ["O", "2i", 0.2556, 0.5255, 0.7387], ["O", "2i", 0.262, 0.6904, 0.0571], ["O", "2i", 0.4408, 0.1419, 0.7032]], "relaxed_in": "r²SCAN+U (U = 2.5 eV on Fe)", "starting_structure": "a calculated one from the Materials Project"}, "values": {"paramagnet's_state_by_DMFT_(insulator_semimetal_bad_metal_damped_metal_or_Fermi_liquid)": "insulator", "paramagnet's_gap_by_DMFT_in_eV": 3.8, "magnetic_ions'_share_of_the_states_at_the_poorer_edge_of_the_gap_by_DMFT_taken_as_0_if_there_is_no_gap_or_a_wide_band_sets_it_in_%": 60, "mass_enhancement_by_DMFT": null, "electronic_heat_capacity_coefficient_γ_by_DMFT_per_formula_unit_in_mJ/(mol_K²)": null, "paramagnet's_largest_lasting_local_moment_along_one_axis_by_DMFT_in_μB": 3.9, "largest_instantaneous_local_moment_along_one_axis_by_DMFT_in_μB": 3.89}, "notes_on_the_results": {"notes": ["DFT+DMFT of the paramagnet at 600 K, by w2dynamics and TRIQS on Quantum ESPRESSO's PBEsol bands without spin. The p levels are lowered by a fixed U, from linear response in other compounds: 8 eV on O. The d shells have U from linear response and J at 70% of the free atom's: 7.1 and 0.82 eV for Fe1; 7.3 and 0.82 eV for Fe2.", "The paramagnet is an insulator, with a gap of 3.8 eV, where the bands have none. In their nearest 0.5 eV, the main bodies of states are 37% Fe1 d and 59% Fe2 d on the filled side and 30% Fe1 d and 30% Fe2 d on the empty one. They begin 0.3 eV further apart than the gap's edges, so the few states that set it may be of another kind.", "Fe1's d shell holds 6.11 electrons with its share of the bonds (6.47 in the bands), and that number fluctuates by ±0.35. Electrons in each orbital, lowest level first (x lies along a, and z at right angles to a and b): t₂g 1.42; t₂g (dxy) 1.33; t₂g 1.26; eg (dxz) 1.04; eg 1.05.", "Fe1's moment is 3.89 μB at any instant, as a root mean square along one axis, and 3.87 μB of that lasts rather than being screened. Its d states peak at about −3.9 and +2.7 eV from the middle of the gap.", "Fe2's d shell holds 6.10 electrons with its share of the bonds (6.40 in the bands), and that number fluctuates by ±0.35. Electrons in each orbital, lowest level first (x lies along a, and z at right angles to a and b): mixed 1.70; dxy 1.26; dyz 1.05; mixed 1.05; dxz 1.04.", "Fe2's moment is 3.89 μB at any instant, as a root mean square along one axis, and 3.88 μB of that lasts rather than being screened. Its d states peak at about −4.0 and +2.8 eV from the middle of the gap. Peaks that lie over 1 eV away are rough, and may merge. A broad band may give none, though it holds many states. The gap is found from a self-energy that is continued from imaginary frequencies, so gaps that differ by under about 0.4 eV may differ only by noise."], "on_the_method": {"caveats": ["In their nearest 0.5 eV, the main bodies of states are 37% Fe1 d and 59% Fe2 d on the filled side and 30% Fe1 d and 30% Fe2 d on the empty one. They begin 0.3 eV further apart than the gap's edges, so the few states that set it may be of another kind."]}}, "run_times": {"this_calculation": ["Quantum ESPRESSO, DFPT@PBEsol linear-response Hubbard U with its ground state (18 atoms, 2 perturbed atoms, coarse k- and q-meshes): 11 min on 16 vCPUs (AMD EPYC)."]}}